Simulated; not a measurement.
{"formula": "Sr3Mn2TcO9", "space_group": "P-3m1", "property": "band gap", "method": {"name": "HSE06, without phonons or spin–orbit coupling", "program": "dft", "known_error": "In our tests HSE06 left no gap in two magnets that are measured to have one of about 1 eV or more."}, "notes": ["The calculation keeps the crystal's symmetry, so it could miss a gap that needs orbitals or charges to order, or atoms to pair.", "Spin–orbit coupling, which is left out, can open a gap in a partly filled 4d or 5d shell.", "An atomic sphere holds only a third to three quarters of a 4d or 5d ion's spin.", "The remaining notes are on the crystal's structure and ground state.", "r²SCAN+U can choose the wrong magnetic order, or give one to a crystal that really has none."], "caution": "Some of these results are doubtful; see the notes after them.", "structure": {"cell": {"a": 5.504, "c": 6.763}, "sites": [["Sr", "1a", 0, 0, 0], ["Sr", "2d", "1/3", "2/3", 0.3223], ["Mn", "2d", "1/3", "2/3", 0.8393], ["Tc", "1b", 0, 0, 0.5], ["O", "3e", 0.5, 0, 0], ["O", "6i", 0.165, 0.835, 0.6639]], "relaxed_in": "r²SCAN+U (U = 1.7 eV on Mn)", "starting_structure": "a calculated one from the Alexandria database"}, "values": {"band_gap_eV": 0.0, "sizes_of_the_largest_moments_within_atomic_spheres_μB": {"Mn": 3.09, "Tc": 1.01}}, "ground_state": {"method": "r²SCAN+U", "program": "dft", "energy_above_hull_meV_per_atom": 11, "band_gap_eV": 0.0, "magnetic_order": "ferrimagnetic"}, "notes_on_the_results": {"notes": ["It isn't counted as a half-metal in HSE06: the minority spin has a gap of 0.46 eV, but the Fermi level lies at or beyond its lower edge.", "HSE06's run for the gap ends with other moments than the ground state's: the net moment per formula unit goes from 5.88 to 5.00 μB.", "The remaining notes are on the crystal's structure and ground state.", "The crystal comes out as a metal with its U, which suits insulators: a U favours moments, and an order of charges or orbitals that would open a gap can be missed."]}, "run_times": {"this_property": ["HSE06 single point with band energies, 2 runs (15 atoms, 100 k-points, bands at 7 k-points, spin-polarised): 81 s to 3.5 min each on 16 vCPUs (Intel Xeon).", "PBEsol+U single point, 6 runs (15 atoms, 18 k-points, spin-polarised): 16 to 43 s each on 4 vCPUs (Intel Xeon), summing to 2.5 min.", "PBEsol+U search for the lowest filling of the orbitals (15 atoms, 18 k-points, spin-polarised, light settings): 92 s on 4 vCPUs (Intel Xeon).", "Together these used 94 vCPU-minutes."]}}